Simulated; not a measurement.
{"formula": "Cd3BeS4", "space_group": "I-42m", "property": "point defect", "of": {"defect": "S vacancy"}, "method": {"name": "DD-RSH-CAM supercell at one k-point, with the atoms held where r²SCAN left them after a search in PBEsol, and corrected for its size", "program": "VASP 6.6.1, with our DFT code for the band gap and the permittivities, and pydefect 0.10.1 for the correction", "known_error": "Seven anion vacancies' levels were 0.2 eV from measured ones on average."}, "notes": ["Charges from +2 to −2 were calculated, in a supercell of 48 atoms whose images lie 10.5 Å apart. There, at one mean-value k-point, away from Γ, VASP relaxed 14 defect structures with PBEsol, and then, with r²SCAN, the best at each charge that the defect held. A relaxation stops, often at its first step in the second functional, once it is predicted to gain under 4 meV more in the first or 8 meV in the second, and that gain is counted. One that runs out of steps may have up to 50 meV left. The size correction (after Kumagai and Oba) uses a static permittivity of 8.9 to 9.2 by axis.", "The remaining notes are on the crystal's structure and ground state.", "The gap in r²SCAN is typically 20 to 30% too narrow, by our tests."], "structure": {"cell": {"a": 5.634, "c": 11.119}, "sites": [["Cd", "2a", 0, 0, 0], ["Cd", "4d", 0, 0.5, 0.25], ["Be", "2b", 0, 0, 0.5], ["S", "8i", 0.2186, 0.2186, 0.3887]], "relaxed_in": "r²SCAN", "starting_structure": "a calculated one from the Alexandria database"}, "values": {"host_band_gap_eV": 3.25, "stable_charges": [2, 0], "transition_levels": [{"charges": "+2/0", "above_valence_band_eV": 1.69, "below_conduction_band_eV": 1.56}]}, "ground_state": {"method": "r²SCAN", "program": "our DFT code", "energy_above_hull_meV_per_atom": 32, "magnetic_order": "none"}, "notes_on_the_results": {"notes": ["VASP then ran DD-RSH-CAM on five of the defect's structures and on the perfect cell, with the atoms held. Those are the states that were stable in r²SCAN or might become so, and the hybrid hasn't tested any other charge. The valence-band top is the perfect cell's highest level, moved by r²SCAN's step from its k-point to the true top, and the gap of 3.2 eV is DD-RSH-CAM's by our DFT code. DD-RSH-CAM's share of exact exchange falls from 100% at short range to 18% at long range, which is the inverse of the crystal's electronic permittivity, and is half way between at 0.4 Å.", "As the Fermi level rises through the gap, the defect's charge goes from +2 to 0. (+2/0) lies 1.69 eV above the valence-band top and 1.56 eV below the conduction-band bottom. It takes more than one electron at once (negative U), and there the charge +1 lies 0.39 eV higher. No negative state was found to be stable in the gap (though the crossing (0/−1) lies only 0.37 eV inside the conduction band).", "Counting from the valence-band top, the study from r²SCAN's energies, in HSE06's gap of 2.7 eV, has (+2/0) at 1.17 eV. That puts (+2/0) 1.53 eV below HSE06's conduction-band bottom.", "At a charge of +2, its nearest Be (at first 2.14 Å away) moves about 0.6 Å outwards, and its 3 nearest Cd (at first 2.53 to 2.56 Å away) move about 0.55 Å outwards. At a charge of 0, its nearest Be (at first 2.14 Å away) moves about 0.6 Å outwards, and its 3 nearest Cd (at first 2.53 to 2.56 Å away) move about 0.5 Å inwards."]}, "run_times": {"this_property": ["Our DFT code, r²SCAN DFPT permittivity and Born charges with their ground state (8 atoms, 5×5×5 k-mesh, further k-points of its own for the field's response): 15 s on 16 vCPUs (AMD EPYC).", "Our DFT code, RPA@r²SCAN dielectric matrix at one q-point with its ground state (8 atoms, 4 k-points, 736 empty bands, 150 eV screening cutoff): 9 s on 16 vCPUs (AMD EPYC).", "Our DFT code, DD-RSH-CAM single point (8 atoms, 75 k-points): 22 s on 16 vCPUs (AMD EPYC).", "Our DFT code, DD-RSH-CAM's screened stand-in single point with band energies (8 atoms, 75 k-points, bands at 2 k-points): 50 s on 16 vCPUs (Intel Xeon).", "Our DFT code, r²SCAN single point (8 atoms, 75 k-points): 5 s on 4 vCPUs (AMD EPYC 9R45).", "Our DFT code, HSE06 single point with band energies (8 atoms, 75 k-points, bands at 2 k-points): 43 s on 16 vCPUs (Intel Xeon).", "Our DFT code, r²SCAN single point with band energies (8 atoms, 5×5×5 k-mesh, bands at 4 k-points): 8 s on 4 vCPUs (Intel Xeon Platinum 8175M).", "Our DFT code, r²SCAN DFPT Γ-point phonons, permittivity and Born charges with their ground state (8 atoms, 5×5×5 k-mesh, further k-points of its own for the field's response): 28 s on 16 vCPUs (AMD EPYC).", "pydefect, finite-size charge corrections, 18 runs: 2 to 4 s each on 4 vCPUs (AMD EPYC), summing to 44 s.", "Its runs, timed or not, include those on the perfect crystal, and the semilocal search for the defect's structures."]}}